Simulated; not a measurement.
{"formula": "Sr2FeVO6", "space_group": "P4/mmm", "property": "relaxed structure and formation energy", "method": {"name": "r²SCAN+U (U = 2.5 eV on Fe and 1 eV on V)", "program": "dft", "known_error": "On oxides and halides with a U in our tests, it missed measured formation enthalpies by 0.03 eV per atom and volumes by 1% on average. Its competing phases and elements may have used any of our builds. Put on one zero, their energies agreed within 0.13 meV per atom in nine of ten, but about one magnetic run in fifty ended in another state."}, "notes": ["A learned potential took the relaxation's first steps, and DFT finished it. No distortion of lower symmetry was looked for, except any that an order of spins or orbitals brings, so the crystal may be unstable against one.", "The hull is built from a list of measured and predicted phases of these elements, in the same method. Most of those were relaxed by a learned potential and then loosely by DFT, which in a few left the potential's cell as it was.", "The energies of the metals with a U, and of O₂, F₂ and Cl₂, each have a shift that is fitted to measured formation enthalpies.", "The states at the Fermi level are averaged over about 0.1 eV.", "A label such as O1 counts that element's sites, in the structure's order.", "The formation energy is relative to fcc Sr (ferromagnetic in r²SCAN, unlike the real metal; the moments lower that metal by about 8 meV per Sr atom), Fe's fitted energy, V's fitted energy and O₂'s fitted energy.", "Our list of phases has no other structure of this formula, so none was compared.", "r²SCAN+U can choose the wrong magnetic order, or give one to a crystal that really has none."], "caution": "Some of these results are doubtful; see the notes after them.", "structure": {"cell": {"a": 3.863, "c": 7.803}, "sites": [["Sr", "2g", 0, 0, 0.2381], ["Fe", "1c", 0.5, 0.5, 0], ["V", "1d", 0.5, 0.5, 0.5], ["O", "2e", 0, 0.5, 0.5], ["O", "2f", 0, 0.5, 0], ["O", "2h", 0.5, 0.5, 0.2679]], "relaxed_in": "r²SCAN+U (U = 2.5 eV on Fe and 1 eV on V)", "before_relaxation": {"source": "a calculated one from the Alexandria database", "space_group": "P4/mmm", "cell": {"a": 3.907, "c": 7.9}, "sites": [["Sr", "2g", 0, 0, 0.24], ["Fe", "1c", 0.5, 0.5, 0], ["V", "1d", 0.5, 0.5, 0.5], ["O", "2e", 0, 0.5, 0.5], ["O", "2f", 0, 0.5, 0], ["O", "2h", 0.5, 0.5, 0.2651]]}}, "values": {"formation_energy_eV_per_atom": -2.647, "energy_above_hull_meV_per_atom": 96, "band_gap_eV": 0.0, "states_at_fermi_level_per_eV_per_atom": 0.1, "unenhanced_sommerfeld_coefficient_mJ_per_K2_per_mol_of_atoms": 0.25, "density_g_per_cm3": 5.39, "volume_Å3_per_atom": 11.65, "magnetic_order": "antiferromagnetic", "kind_of_order_is_decided_in_this_method": true, "net_moment_μB_per_formula_unit": 0.0, "dimensions_of_bonding": 3, "is_polar": false, "nearest_neighbours_Å": {"V–O": 1.81, "Fe–O": 1.93, "Sr–O": 2.68}, "neighbours": {"Sr": "12 O (4 at 2.68, 4 at 2.74 and 4 at 2.81 Å) [SrO₁₂ cuboctahedron]", "Fe": "6 O (4 at 1.93 and 2 at 2.09 Å) [FeO₆ octahedron]", "V": "6 O (2 at 1.81 and 4 at 1.93 Å) [VO₆ octahedron]", "O1": "2 V at 1.93 Å (180° apart) and 4 Sr at 2.81 Å", "O2": "2 Fe at 1.93 Å (180° apart) and 4 Sr at 2.68 Å", "O3": "1 V at 1.81 Å, 1 Fe at 2.09 Å (V–O–Fe 180°) and 4 Sr at 2.74 Å"}, "shortest_distances_of_other_pairs_Å": {"Sr–Fe": 3.3, "Sr–V": 3.41, "Sr–Sr": 3.72, "Fe–Fe": 3.86, "V–V": 3.86, "Fe–V": 3.9}, "lowest_mixture_of_other_formulas": [{"formula": "Sr3V2O8", "space_group": "R-3m", "share_of_atoms": 0.65, "formation_energy_eV_per_atom": -3.057, "structure_is_from": "the Materials Project"}, {"formula": "Sr2Fe2O5", "space_group": "Ima2", "share_of_atoms": 0.225, "formation_energy_eV_per_atom": -2.415}, {"formula": "Fe2O3", "space_group": "R-3c", "share_of_atoms": 0.125, "formation_energy_eV_per_atom": -1.703, "structure_is_from": "the Materials Project"}], "energy_above_that_mixture_meV_per_atom": 96}, "notes_on_the_results": {"notes": ["Through its 12 O, Sr shares faces with 6 Sr, 4 Fe and 4 V, and corners with 12 Sr. Through its 6 O, Fe shares faces with 8 Sr, and corners with 4 Fe (Fe–O–Fe 180°) and 2 V. Through its 6 O, V shares faces with 8 Sr, and corners with 2 Fe and 4 V (V–O–V 180°).", "Occupations of the d shells' natural orbitals, out of 1 for each spin, with U = 2.5 eV on Fe and 1 eV on V: Fe, majority 1.00 × 3, 0.98, 0.95 and minority 0.33, 0.22, 0.13, 0.11 × 2; V, majority 0.40, 0.34, 0.31, 0.28 × 2 and minority 0.37, 0.34, 0.31, 0.29 × 2.", "The electrons with a U may settle in several states, and this is the lowest that a search found in this cell.", "Its electrons could fill whole bands, but these overlap the next by at least 0.72 eV.", "The crystal comes out as a metal with its U, which suits insulators: a U favours moments, and an order of charges or orbitals that would open a gap can be missed."]}, "run_times": {"relaxation_and_ground_state": ["The learned potential PET-OMat, first guess at the structure, which DFT may not use (10 atoms): 10 s on 4 vCPUs (AMD EPYC).", "r²SCAN+U single point, 14 runs: from 8 s (10 atoms, 216 k-points, light settings) to 26 s (20 atoms, 147 k-points, spin-polarised, light settings) on 4 vCPUs (AMD EPYC), summing to 3.1 min.", "r²SCAN+U single point, 5 runs (spin-polarised): from 11 s (20 atoms, 108 k-points, light settings) to 18 s (20 atoms, 392 k-points) on 16 vCPUs, summing to 68 s.", "r²SCAN+U search for the lowest filling of the orbitals, 2 runs (spin-polarised, light settings): 6 s (20 atoms, 18 k-points) and 52 s (10 atoms, 32 k-points) on 4 vCPUs (AMD EPYC).", "r²SCAN+U relaxation, 2 runs (spin-polarised, 6 steps): 17 s (10 atoms, 300 k-points) and 20 s (20 atoms, 245 k-points) on 16 vCPUs (AMD EPYC).", "r²SCAN+U single point with band energies (20 atoms, 392 k-points, bands at 100 k-points, spin-polarised): 27 s on 16 vCPUs (AMD EPYC).", "Together these used 52 vCPU-minutes."]}}